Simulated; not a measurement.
{"formula": "CrF3", "space_group": "R-3", "property": "band gap", "method": {"name": "HSE06, without phonons or spin–orbit coupling", "program": "dft", "known_error": "In our tests on 44 magnetic insulators of 3d metals, HSE06 missed the measured gap, mostly an edge of absorption, by 0.7 eV on average, and was usually too wide."}, "notes": ["The least direct gap is taken within one spin.", "HSE06's band edges were sought on its k-mesh, at points where the ground state's bands lie at or near their edges, and where its own levels pointed to a narrower gap. So a place that symmetry doesn't fix is usually taken from those bands, and is only rough.", "Excitations within a partly filled d shell can absorb light far below this gap.", "Coordinates of k are in the reciprocal axes of the conventional cell.", "The remaining notes are on the crystal's structure and ground state.", "r²SCAN+U+rVV10 can choose the wrong magnetic order, or give one to a crystal that really has none."], "caution": "The crystal's structure or ground state is in some doubt; see the notes after the results.", "values": {"band_gap_eV": 5.41, "gap_type": "indirect, but nearly direct", "valence_top_at": "zone-boundary point k = (0.5, 0, 0.5)", "conduction_bottom_at": "near k = (0.69, −0.34, 0.03)", "least_direct_gap_eV": 5.43, "least_direct_gap_at": "near k = (0.69, −0.34, 0.03)", "sizes_of_the_largest_moments_within_atomic_spheres_μB": {"Cr": 2.44}}, "measured": ["Measured on CrF3 (rhombohedral VF3 type, R-3c): ordered moment 3 μB (for Cr, neutron diffraction)."], "structure": {"cell": {"a": 5.105, "c": 13.183}, "sites": [["Cr", "6c", 0, 0, 0.1672], ["F", "18f", 0.0008, 0.362, 0.5764]], "relaxed_in": "r²SCAN+U+rVV10 (U = 1 eV on Cr)", "starting_structure": "a calculated one from the Open Quantum Materials Database"}, "ground_state": {"method": "r²SCAN+U+rVV10", "program": "dft", "energy_above_hull_meV_per_atom": 101, "band_gap_eV": 3.63, "magnetic_order": "ferromagnetic", "kind_of_order_is_decided_in_this_method": false}, "notes_on_the_results": {"notes": ["Both edges belong to the majority spin.", "The remaining notes are on the crystal's structure and ground state.", "The crystal lies 101 meV per atom above another structure of this formula, a measured one (COD 2102652) in space group R-3c.", "The magnetic order is undecided, since the lowest states are too close to rank with confidence."]}, "run_times": {"this_property": ["HSE06 single point with band energies (8 atoms, 4×4×4 k-mesh, bands at 2 k-points, spin-polarised): 22 s on 16 vCPUs (AMD EPYC)."]}}